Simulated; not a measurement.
{"formula": "TlBiTe2", "space_group": "R-3m", "property": "relaxed structure and ground state", "method": {"name": "PBE+D3", "program": "dft", "in_general": "The crystal is relaxed with density functional theory in a plane-wave PAW code, using PBE+D3, with spin. That is PBE, a GGA functional, with the D3(BJ) correction for dispersion forces. DFT starts from a learned potential's guess (PET-MAD or PET-OMat) where that lies near the starting structure, and from the starting structure too where the guess goes far. A few collinear magnetic orders are tried wherever a moment survives, and the relaxation keeps the starting symmetry unless such an order lowers it. All this is at 0 K, for perfectly ordered crystals, without zero-point energy, spin–orbit coupling or a Hubbard U.", "caveats": ["Spin–orbit coupling, which is left out, may narrow or close this gap. In our tests on 266 insulators with bismuth, pooled over methods from PBE and r²SCAN to hybrids and G₀W₀, it took 0.45 eV off the gap in the median, and up to 1.7."]}, "values": {"volume_Å3_per_atom": 34.26, "density_g_per_cm3": 8.1, "formation_energy_eV_per_atom": -0.289, "band_gap_eV": 0.31, "least_direct_gap_eV": 0.32, "magnetic_order": "none"}, "structure": {"cell": {"a": 4.511, "c": 23.332}, "sites": [["Tl", "3a", 0, 0, 0], ["Bi", "3b", 0, 0, 0.5], ["Te", "6c", 0, 0, 0.2426]], "relaxed_in": "PBE+D3", "starting_structure": "a calculated one from the Materials Project", "before_relaxation": {"space_group": "R-3m", "cell": {"a": 4.553, "c": 23.891}, "sites": [["Tl", "3a", 0, 0, 0], ["Bi", "3b", 0, 0, 0.5], ["Te", "6c", 0, 0, 0.2407]]}}, "measured": ["Measured at an unlisted temperature: a = 4.527 Å and c = 23.118 Å (Hockings and White, Acta Crystallographica 14, 328, 1961; COD 2310403). The relaxed volume is 0.2% larger. Only the cell is compared, since that entry's coordinates are uncertain."], "notes_on_the_results": {"notes": ["Relaxed TlBiTe₂: space group R-3m, 4 atoms in the primitive cell, 34.26 Å³ per atom, 8.10 g/cm³", "Neighbours: Tl has 6 Te at 3.36 Å [TlTe₆ octahedron, angles 84 to 96°]. Bi has 6 Te at 3.15 Å [BiTe₆ octahedron]. Te has 3 Bi at 3.15 Å and 3 Tl at 3.36 Å.", "Formation energy: −0.289 eV per atom, from hcp Tl (space group P6_3/mmc), rhombohedral Bi (space group R-3m) and trigonal Te (space group P3_121).", "Magnetism: no moments survive from a start with parallel spins.", "Band gap (PBE+D3): 0.31 eV, indirect, from a point near k = (0.13, 0, 1.13) to Γ. The least direct gap is 0.32 eV, at Γ. Spin–orbit coupling, which is left out, may narrow or close this gap. In our tests on 266 insulators with bismuth, pooled over methods from PBE and r²SCAN to hybrids and G₀W₀, it took 0.45 eV off the gap in the median, and up to 1.7. Here k is in the reciprocal axes of the conventional cell."]}, "run_times": {"this_calculation": ["PBE+D3 single point, 3 runs (4 atoms): from 6 s (108 k-points, spin-polarised, light settings) to 7 s (64 k-points, spin-polarised) on 4 vCPUs (AMD EPYC), summing to 19 s.", "PBE+D3 relaxation, 2 runs (4 atoms): 11 s (256 k-points, 3 steps) and 15 s (196 k-points, 6 steps) on 4 vCPUs (AMD EPYC).", "PBE+D3 single point with band energies, 4 runs (4 atoms, 196 k-points): from 4 s (bands at 14 k-points) to 12 s (bands at 98 k-points) on 4 vCPUs (AMD EPYC), summing to 26 s.", "s-dftd3, D3 dispersion energies at several volumes (4 atoms): 1 s on 4 vCPUs (Intel Xeon).", "Together these used 4.8 vCPU-minutes."]}}